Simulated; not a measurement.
{"formula": "RuAu3Zn6", "space_group": "P2_1/m", "property": "relaxed structure and formation energy", "method": {"name": "r²SCAN", "program": "dft", "known_error": "On alloys and other crystals with few anions or none in our tests, it missed measured formation enthalpies by 0.05 eV per atom and volumes by 1.5% on average. Its competing phases and elements may have used any of our builds. Put on one zero, their energies agreed within 0.13 meV per atom in nine of ten, but about one magnetic run in fifty ended in another state."}, "notes": ["A learned potential took the relaxation's first steps, and DFT finished it. No distortion of lower symmetry was looked for, except any that an order of spins or orbitals brings, so the crystal may be unstable against one.", "The values with spin–orbit coupling rest on a further run, with no atom moved. All the others leave it out.", "The hull is built from a list of measured and predicted phases of these elements, in the same method. Most of those were relaxed by a learned potential and then loosely by DFT, which in a few left the potential's cell as it was.", "In our tests the cohesive energies of 22 transition metals missed by 0.4 eV per atom on average, and a compound carries its elements' errors in proportion.", "The states at the Fermi level are averaged over about 0.1 eV.", "A label such as Au1 counts that element's sites, in the structure's order.", "The formation energy is relative to hcp Ru, fcc Au and hcp Zn.", "Our list of phases has no other structure of this formula, so none was compared."], "structure": {"cell": {"a": 7.4, "b": 4.387, "c": 9.775, "beta": 110.4}, "sites": [["Ru", "2e", 0.1847, 0.25, 0.1214], ["Au", "2e", 0.3861, 0.25, 0.9141], ["Au", "2e", 0.7686, 0.25, 0.5239], ["Au", "2e", 0.9823, 0.25, 0.3249], ["Zn", "2e", 0.1979, 0.25, 0.6263], ["Zn", "2e", 0.3846, 0.25, 0.4102], ["Zn", "2e", 0.5691, 0.25, 0.2246], ["Zn", "2e", 0.6211, 0.25, 0.7495], ["Zn", "2e", 0.8051, 0.25, 0.0314], ["Zn", "2e", 0.9953, 0.25, 0.8359]], "relaxed_in": "r²SCAN", "before_relaxation": {"source": "a calculated one from the Alexandria database", "space_group": "P2_1/m", "cell": {"a": 7.496, "b": 4.449, "c": 9.881, "beta": 110.42}, "sites": [["Ru", "2e", 0.1861, 0.25, 0.1235], ["Au", "2e", 0.3852, 0.25, 0.9153], ["Au", "2e", 0.7708, 0.25, 0.5247], ["Au", "2e", 0.9821, 0.25, 0.3244], ["Zn", "2e", 0.1966, 0.25, 0.6257], ["Zn", "2e", 0.3869, 0.25, 0.4132], ["Zn", "2e", 0.5698, 0.25, 0.2241], ["Zn", "2e", 0.6191, 0.25, 0.7471], ["Zn", "2e", 0.8048, 0.25, 0.03], ["Zn", "2e", 0.9951, 0.25, 0.8366]]}}, "values": {"formation_energy_eV_per_atom": -0.172, "energy_above_hull_meV_per_atom": 37, "cohesive_energy_eV_per_atom": 2.71, "band_gap_eV": 0.0, "states_at_fermi_level_per_eV_per_atom": 0.31, "unenhanced_sommerfeld_coefficient_mJ_per_K2_per_mol_of_atoms": 0.72, "density_g_per_cm3": 12.11, "volume_Å3_per_atom": 14.87, "magnetic_order": "none", "formation_energy_with_spin_orbit_eV_per_atom": -0.18, "band_gap_with_spin_orbit_eV": 0.0, "states_at_fermi_level_with_spin_orbit_per_eV_per_atom": 0.31, "dimensions_of_bonding": 3, "is_polar": false, "nearest_neighbours_Å": {"Zn–Zn": 2.6, "Ru–Zn": 2.63, "Au–Zn": 2.65}, "neighbours": {"Ru": "10 Zn at 2.63 to 2.69 Å and 2 Au at 2.88 and 2.90 Å [anticuboctahedron]", "Au1": "9 Zn at 2.66 to 2.91 Å, 1 Ru at 2.90 Å and 2 Au at 2.92 Å [anticuboctahedron]", "Au2": "9 Zn at 2.65 to 2.98 Å and 3 Au (1 at 2.90 and 2 at 2.91 Å) [anticuboctahedron]", "Au3": "8 Zn at 2.69 to 2.87 Å, 1 Ru at 2.88 Å and 3 Au (1 at 2.90 and 2 at 2.91 Å) [anticuboctahedron]", "Zn1": "7 Au at 2.67 to 2.98 Å and 5 Zn at 2.86 to 2.94 Å [anticuboctahedron]", "Zn2": "7 Zn at 2.62 to 3.17 Å, 4 Au (2 at 2.65, 1 at 2.67 and 1 at 2.80 Å) and 1 Ru at 2.69 Å [anticuboctahedron]", "Zn3": "6 Zn at 2.62 to 2.99 Å, 5 Au at 2.66 to 2.87 Å and 1 Ru at 2.67 Å [anticuboctahedron]", "Zn4": "8 Zn at 2.60 to 3.17 Å, 2 Ru at 2.68 Å and 2 Au at 2.75 and 2.78 Å [anticuboctahedron]", "Zn5 and Zn6": "5 Zn at 2.60 to 2.99 Å, 3 Ru at 2.63 to 2.67 Å and 4 Au at 2.71 to 2.92 Å [anticuboctahedron]"}, "shortest_distances_of_other_pairs_Å": {"Ru–Ru": 3.66}, "lowest_mixture_of_other_formulas": [{"formula": "AuZn", "space_group": "P2_13", "share_of_atoms": 0.6, "formation_energy_eV_per_atom": -0.232, "structure_is_by_analogy": true}, {"formula": "RuZn3", "space_group": "I4/mmm", "share_of_atoms": 0.4, "formation_energy_eV_per_atom": -0.175, "structure_is_from": "the Materials Project"}], "energy_above_that_mixture_meV_per_atom": 37}, "notes_on_the_results": {"notes": ["The AuZn in the mixture lies 10 meV per atom below a measured form, which is in space group Pm-3m (COD 1510322).", "No lower state came from starting with parallel or opposed spins."]}, "run_times": {"relaxation_and_ground_state": ["The learned potential PET-MAD, first guess at the structure, which DFT may not use (20 atoms): 17 s on 4 vCPUs (AMD EPYC).", "r²SCAN single point (20 atoms, 36 k-points, spin-polarised): 71 s on 4 vCPUs (Intel Xeon).", "r²SCAN single point, 12 runs: from 9 s (20 atoms, 120 k-points, light settings) to 63 s (40 atoms, 60 k-points, spin-polarised, light settings) on 16 vCPUs, summing to 6.9 min.", "r²SCAN relaxation, 2 runs (20 atoms): 43 s (140 k-points, 6 steps) and 49 s (320 k-points, 5 steps) on 16 vCPUs (Intel Xeon).", "r²SCAN single point with band energies (20 atoms, 144 k-points, bands at 234 k-points): 49 s on 16 vCPUs (Intel Xeon).", "r²SCAN single point with density of states (20 atoms, 60 k-points, 480-point k-mesh for the density of states): 23 s on 16 vCPUs (Intel Xeon).", "r²SCAN+SOC single point with density of states (20 atoms, 60 k-points, 480-point k-mesh for the density of states): 1.8 min on 16 vCPUs (Intel Xeon).", "Together these used 3.2 vCPU-hours."]}}